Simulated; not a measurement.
{"formula": "Co3Ge7", "space_group": "Im-3m", "property": "plasma frequency and Fermi velocity", "method": {"name": "r²SCAN", "program": "The DFT code and BoltzTraP2 26.3.1", "known_error": "In our tests on 28 metals, its plasma frequencies missed the measured ones by 13% in the median and were mostly too high, most of all in the magnets Fe and FeSn, at 1.7 and 2.6 times the measured."}, "notes": ["BoltzTraP2 interpolated the bands from 84 irreducible k-points. The sums over the Fermi surface are at 300 K, without spin–orbit coupling. The plasma frequency is Drude's, unscreened. All electrons are taken to have one mean free path λ, which isn't calculated. Correlations that make electrons heavier are left out.", "The remaining notes are on the crystal's structure and ground state.", "r²SCAN puts the magnetic metals Cr, Fe and Co too low in energy beside many of their compounds, so one that has been made can seem unstable, most of all where that element is among its competing phases."], "values": {"plasma_frequency_eV": 1.6, "rms_fermi_velocity_1e5_m_per_s": 3.12, "resistivity_times_mean_free_path_1e-16_ohm_m2": 62.7}, "structure": {"cell": {"a": 8.319}, "sites": [["Co", "12e", 0.3444, 0, 0], ["Ge", "12d", 0.25, 0, 0.5], ["Ge", "16f", 0.1647, 0.1647, 0.1647]], "relaxed_in": "r²SCAN", "starting_structure": "a calculated one from the Alexandria database"}, "ground_state": {"method": "r²SCAN", "program": "dft", "energy_above_hull_meV_per_atom": 102, "magnetic_order": "none"}, "notes_on_the_results": {"notes": ["On their own k-mesh, these sums have 0.14 states per eV and atom at the Fermi level."]}, "run_times": {"this_property": ["r²SCAN single point with band energies (20 atoms, 6×6×6 k-mesh, bands at 20 k-points): 27 s on 4 vCPUs (Intel Xeon).", "r²SCAN single point with band energies, 4 runs (20 atoms, 6×6×6 k-mesh): from 10 s (bands at 35 k-points) to 38 s (bands at 320 k-points) on 16 vCPUs, summing to 99 s.", "BoltzTraP2, band interpolation and Boltzmann transport, 3 runs (20 atoms, 7 bands): from 2 s (20 irreducible k-points) to 3 s (84 irreducible k-points) on 4 vCPUs (Intel Xeon), summing to 8 s.", "Together these used 29 vCPU-minutes."]}}